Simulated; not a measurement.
{"formula": "Cs2CrTe3O12", "space_group": "R-3m", "property": "magnetic ordering temperature, exchange couplings and magnons", "method": {"name": "r²SCAN fit to collinear orders' energies, with a classical Monte Carlo", "program": "The DFT code and UppASD 6.0.2", "known_error": "On insulators in our tests, it came within a quarter of the measured ordering temperature for 8 of 17, and was mostly too high."}, "notes": ["These values belong to the calculated collinear order, which may well not be the real one, and another order would have others.", "The couplings are from the energies of collinear orders, with the relaxed crystal held. 6 runs were made, in cells of up to 36 atoms. The k-meshes have 32 to 36 points. The order's distortion, which is averaged out of the structure, is left out of these runs too. It lowers the calculated order, so the model can understate that order's stability and its ordering temperature.", "The Curie–Weiss temperature is much rougher than an ordering temperature, and can have the wrong sign where couplings compete.", "With the same couplings, quantum spins S would have mean-field and Curie–Weiss temperatures (S + 1)/S times as large as these classical ones.", "For Cr, Mn, Fe and Ni, r²SCAN's couplings are about 1.2 to 2.2 times too strong (judging by Alaei et al., arXiv:2504.15764). Classical spins order too low, which partly hides that in the temperature.", "The values leave out spin–orbit coupling.", "The remaining notes are on the crystal's structure and ground state.", "r²SCAN can choose the wrong magnetic order, or give one to a crystal that really has none."], "caution": "Some of these results are doubtful; see the notes after them.", "structure": {"cell": {"a": 7.207, "c": 17.225}, "sites": [["Cs", "6c", 0, 0, 0.3708], ["Cr", "3a", 0, 0, 0], ["Te", "9d", 0.5, 0, 0.5], ["O", "18h", 0.127, 0.873, 0.9386], ["O", "18h", 0.1303, 0.8697, 0.1933]], "relaxed_in": "r²SCAN", "starting_structure": "a guess, made by putting other elements into another crystal's structure, and relaxing or resizing it with learned potentials"}, "values": {"neel_temperature_K": null}, "ground_state": {"method": "r²SCAN", "program": "dft", "energy_above_hull_meV_per_atom": 0, "magnetic_order": "antiferromagnetic"}, "notes_on_the_results": {"notes": ["Those differ slightly, which adds to the error of any difference between the runs, and can by itself fail a check.", "The fit is too poor for any of the figures below to be given as a value. Such a misfit comes from couplings of more than two spins, from orbitals that are filled differently in different orders, or from longer couplings than could be fitted.", "They are fitted to E = −Σ J e·e over pairs of unit vectors, so a positive J favours parallel spins. There are 2 couplings, out to 7.2 Å, which take in those of longer bonds. The fit misses the energies by 8.1 meV per spin, where those energies span 71 meV per spin. The spins are Cr 2.0 μB, by the orders' net moments.", "The chief couplings in meV, each with the first atom's number of such neighbours and how their spins lie: Cr–Cr +10.7 (6 at 7.09 Å, 33% opposed), −7.8 (6 at 7.21 Å, 67% opposed).", "All of one atom's couplings add up to: Cr +37.0 meV. In such a sum each counts as positive where it favours this order. In the model, parallel spins lie 9.7 meV per spin above this order, with the structure held.", "Cooled in UppASD, the model ends in a spiral or canted state, 0.54 meV per spin below this order. That gain is 2.8% of the cooled state's energy. In that state the Cr–Cr pairs at 7.09 Å that are opposed in this order have a mean cosine of +0.22, and the Cr–Cr pairs at 7.21 Å that are opposed in this order have a mean cosine of −0.35. The gain is under twice what the fit misses its own energies by, so it doesn't show which state is really lower.", "In a classical Monte Carlo (UppASD) the cooled state orders at 52 K, against 147 K in mean field. That state isn't the collinear order that was calculated. In one direction the order has next to no stiffness, so the Monte Carlo's figure depends much on the shape of the sample that was simulated, and isn't given as a value. The Curie–Weiss temperature is +68 K for these classical spins.", "The remaining notes are on the crystal's structure and ground state.", "In its magnetic order, a distortion strains the crystal by up to 0.4% and shifts atoms by up to 0.03 Å, which is averaged out in the structure that is given.", "Without a U, the gap in r²SCAN of a compound with moments on an open d shell can be several times too narrow."]}, "run_times": {"this_property": ["r²SCAN single point, 4 runs (36 atoms, spin-polarised): from 20 s to 56 s (both of those: 36 k-points) on 16 vCPUs (Intel Xeon), summing to 2.2 min.", "r²SCAN single point, 2 runs (36 atoms, 32 k-points, spin-polarised): 31 to 44 s each on 16 vCPUs (Intel Xeon).", "UppASD, classical Heisenberg Monte Carlo temperature scan with the model's ground state (2 spins and 12 couplings per cell, supercells of some thousands of spins): 48 s on 16 vCPUs (Intel Xeon).", "Together these used 69 vCPU-minutes."]}}